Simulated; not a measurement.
{"formula": "Co2Pt", "space_group": "Cm", "property": "Bader charges", "method": {"name": "r²SCAN, with Bader's analysis of the density", "program": "our DFT code", "known_error": "In our tests on over 100 crystals, our DFT code's and VASP's mean charges of an element differed by 0.01 e in the median, and by about 0.3 e at most, in perchlorates, where our DFT code's match a calculation with all the electrons."}, "notes": ["Sites are numbered by element in the order of the structure's list, and are given only where an element's atoms differ by 0.05 e or more.", "A Bader charge is not an oxidation state: in a salt it's usually smaller, and in an alloy it also counts how the atoms share the space.", "Our own script averages the atoms' charges, and gives any maximum of the density on a bond between two like atoms of a non-metal or metalloid to those atoms.", "Electrons between the atoms, as in an electride, count as an atom's unless the density has a maximum there.", "The values leave out spin–orbit coupling.", "The remaining notes are on the crystal's structure and ground state.", "r²SCAN puts the magnetic metals Cr, Fe and Co too low in energy beside many of their compounds, so one that has been made can seem unstable, most of all where that element is among its competing phases.", "r²SCAN can give a metal moments that are too large, or that the real one lacks, and can choose the wrong order."], "structure": {"cell": {"a": 9.507, "b": 2.648, "c": 6.157, "beta": 104.1}, "sites": [["Co", "2a", 0, 0, 0], ["Co", "2a", 0.0605, 0, 0.6193], ["Co", "2a", 0.342, 0, 0.6778], ["Co", "2a", 0.6735, 0, 0.3573], ["Pt", "2a", 0.3984, 0, 0.2951], ["Pt", "2a", 0.7187, 0, 0.9437]], "relaxed_in": "r²SCAN", "starting_structure": "a calculated one from the Alexandria database"}, "values": {"mean_charges_e": {"Co": 0.31, "Pt": -0.62}, "charges_of_unlike_sites_e": {"Co1": 0.36, "Co2": 0.31, "Co3": 0.26, "Co4": 0.31}, "mean_basin_volumes_Å3": {"Co": 10.7, "Pt": 16.3}}, "ground_state": {"method": "r²SCAN", "program": "our DFT code", "energy_above_hull_meV_per_atom": 74, "magnetic_order": "ferromagnetic"}, "notes_on_the_results": {"notes": ["The remaining notes are on the crystal's structure and ground state.", "Another structure of this formula, one from Alexandria in space group Pnma, lies 34 meV per atom below the crystal."]}, "run_times": {"this_property": ["Our DFT code, r²SCAN single point with Bader charges (6 atoms, 1,152 k-points, spin-polarised): 61 s on 16 vCPUs (AMD EPYC)."]}}